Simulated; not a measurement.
{"formula": "CaYAg6", "space_group": "Pm-3", "property": "relaxed structure and formation energy", "method": {"name": "r²SCAN", "program": "dft", "known_error": "On alloys and other crystals with few anions or none in our tests, it missed measured formation enthalpies by 0.05 eV per atom and volumes by 1.5% on average. Its competing phases and elements may have used any of our builds. Put on one zero, their energies agreed within 0.13 meV per atom in nine of ten, but about one magnetic run in fifty ended in another state."}, "notes": ["A learned potential took the relaxation's first steps, and DFT finished it. No distortion of lower symmetry was looked for, except any that an order of spins or orbitals brings, so the crystal may be unstable against one.", "The hull is built from a list of measured and predicted phases of these elements, in the same method. Most of those were relaxed by a learned potential and then loosely by DFT, which in a few left the potential's cell as it was.", "In our tests the cohesive energies of 22 transition metals missed by 0.4 eV per atom on average, and a compound carries its elements' errors in proportion.", "The states at the Fermi level are averaged over about 0.1 eV.", "The formation energy is relative to fcc Ca, hcp Y (ferromagnetic in r²SCAN, unlike the real metal; the moments lower that metal by about 40 meV per Y atom) and fcc Ag.", "Our list of phases has no other structure of this formula, so none was compared."], "values": {"formation_energy_eV_per_atom": -0.18, "energy_above_hull_meV_per_atom": 68, "cohesive_energy_eV_per_atom": 3.11, "band_gap_eV": 0.0, "states_at_fermi_level_per_eV_per_atom": 0.59, "unenhanced_sommerfeld_coefficient_mJ_per_K2_per_mol_of_atoms": 1.38, "density_g_per_cm3": 7.96, "volume_Å3_per_atom": 20.25, "magnetic_order": "none", "dimensions_of_bonding": 3, "is_polar": false, "nearest_neighbours_Å": {"Ag–Ag": 2.72, "Ca–Ag": 3.05, "Y–Ag": 3.05}, "neighbours": {"Ca": "12 Ag at 3.05 Å [icosahedron]", "Y": "12 Ag at 3.05 Å [icosahedron]", "Ag": "10 Ag (1 at 2.72, 1 at 2.73 and 8 at 3.34 Å), 2 Y at 3.05 Å and 2 Ca at 3.05 Å"}, "lowest_mixture_of_other_formulas": [{"formula": "Y14Ag51", "space_group": "P-6", "share_of_atoms": 0.58, "formation_energy_eV_per_atom": -0.239, "structure_is_from": "the Materials Project"}, {"formula": "CaAg2", "space_group": "Imma", "share_of_atoms": 0.286, "formation_energy_eV_per_atom": -0.28, "structure_is_from": "the Materials Project"}, {"formula": "Ca2Ag7", "space_group": "Cmcm", "share_of_atoms": 0.134, "formation_energy_eV_per_atom": -0.218, "structure_is_from": "the Materials Project"}], "energy_above_that_mixture_meV_per_atom": 68}, "structure": {"cell": {"a": 5.451}, "sites": [["Ca", "1a", 0, 0, 0], ["Y", "1b", 0.5, 0.5, 0.5], ["Ag", "6f", 0.2503, 0, 0.5]], "relaxed_in": "r²SCAN", "before_relaxation": {"source": "a calculated one from the Alexandria database", "space_group": "Pm-3", "cell": {"a": 5.505}, "sites": [["Ca", "1a", 0, 0, 0], ["Y", "1b", 0.5, 0.5, 0.5], ["Ag", "6f", 0.2505, 0, 0.5]]}}, "notes_on_the_results": {"notes": ["No lower state came from starting with parallel spins."]}, "run_times": {"relaxation_and_ground_state": ["The learned potential PET-MAD, first guess at the structure, which DFT may not use (8 atoms): 15 s on 4 vCPUs (AMD EPYC).", "r²SCAN single point, 5 runs (8 atoms): from 7 s (250 k-points, light settings) to 15 s (250 k-points, spin-polarised, light settings) on 4 vCPUs (Intel Xeon), summing to 61 s.", "r²SCAN relaxation (8 atoms, 250 k-points, 5 steps): 14 s on 4 vCPUs (Intel Xeon).", "r²SCAN single point with band energies (8 atoms, 250 k-points, bands at 98 k-points): 19 s on 4 vCPUs (Intel Xeon).", "Together these used 7.3 vCPU-minutes."]}}